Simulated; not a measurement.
{"formula": "CsBi2", "space_group": "Fd-3m", "property": "relaxed structure and ground state", "method": {"name": "optB86b-vdW", "program": "VASP 6.6.1", "in_general": "The crystal is relaxed with density functional theory in VASP, a plane-wave PAW code, using optB86b-vdW, a nonlocal van der Waals functional, with spin. DFT starts from a learned potential's guess (PET-MAD or PET-OMat) where that lies near the starting structure, and from the starting structure too where the guess goes far. A few collinear magnetic orders are tried wherever a moment survives, and the relaxation keeps the starting symmetry unless such an order lowers it. All this is at 0 K, for perfectly ordered crystals, without zero-point energy, spin–orbit coupling or a Hubbard U. VASP gives the energies, forces and stresses, and our own optimiser moves the atoms and the cell, with the stress corrected for the finite cutoff."}, "structure": {"origin_choice": 2, "cell": {"a": 9.697}, "sites": [["Cs", "8a", 0.125, 0.125, 0.125], ["Bi", "16d", 0.5, 0.5, 0.5]], "relaxed_in": "optB86b-vdW", "starting_structure": "a calculated one from the Materials Project", "before_relaxation": {"space_group": "Fd-3m", "origin_choice": 2, "cell": {"a": 9.759}, "sites": [["Cs", "8a", 0.125, 0.125, 0.125], ["Bi", "16d", 0.5, 0.5, 0.5]]}}, "values": {"volume_Å3_per_atom": 37.99, "density_g_per_cm3": 8.03, "formation_energy_eV_per_atom": -0.395, "band_gap_eV": 0.0, "magnetic_order": "none"}, "notes_on_the_results": {"notes": ["Relaxed CsBi₂: space group Fd-3m, 6 atoms in the primitive cell, 37.99 Å³ per atom, 8.03 g/cm³", "Neighbours: Cs has 12 Bi at 4.02 Å and 4 Cs at 4.20 Å. Bi has 6 Bi at 3.43 Å and 6 Cs at 4.02 Å.", "Formation energy: −0.395 eV per atom, from bcc Cs (space group Im-3m) and rhombohedral Bi (space group R-3m).", "The final k-mesh (8×8×8) was chosen by PBEsol single points in another DFT code, our DFT code, as the coarsest of those tried that came within 3 meV per atom and 0.03 GPa of a run with 27,000 points. A metal's energy can swing from one mesh to the next, so the next finer ones needn't come as near.", "Magnetism: no moments survive from a start with parallel spins.", "Band gap (optB86b-vdW): none, so it is a metal. The density of states at the Fermi level, averaged over about 0.1 eV, is 0.47 per eV per atom. It comes from the bands on a denser k-mesh, of about 3,000 points, which leaves it uncertain by about 5%."]}, "run_times": {"this_calculation": ["The learned potential PET-OMat, finite-difference Hessian to precondition DFT's relaxation, 2 runs (6 atoms): 7 to 8 s each on 4 vCPUs (AMD EPYC).", "Our DFT code, PBEsol single point, 5 runs (6 atoms): from 4 s (6×6×6 k-mesh) to 1.7 min (30×30×30 k-mesh) on 4 vCPUs (Intel Xeon), summing to 2.0 min."]}}